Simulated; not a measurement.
{"formula": "LiPd6Bi", "space_group": "P4/mmm", "property": "relaxed structure and formation energy", "method": {"name": "r²SCAN", "program": "dft", "known_error": "On alloys and other crystals with few anions or none in our tests, it missed measured formation enthalpies by 0.05 eV per atom and volumes by 1.5% on average. Its competing phases and elements may have used any of our builds. Put on one zero, their energies agreed within 0.13 meV per atom in nine of ten, but about one magnetic run in fifty ended in another state."}, "notes": ["A learned potential took the relaxation's first steps, and DFT finished it. No distortion of lower symmetry was looked for, except any that an order of spins or orbitals brings, so the crystal may be unstable against one.", "The values with spin–orbit coupling rest on a further run, with no atom moved. All the others leave it out. In our tests on four compounds of Pb, formation energies lay 0.12 eV per atom below measured enthalpies on average without the coupling, and 0.03 below with it.", "The hull is built from a list of measured and predicted phases of these elements, in the same method. Most of those were relaxed by a learned potential and then loosely by DFT, which in a few left the potential's cell as it was.", "In our tests the cohesive energies of 22 transition metals missed by 0.4 eV per atom on average, and a compound carries its elements' errors in proportion.", "Without spin–orbit coupling, which lowers free atoms of Tl, Pb, Bi and Po, the cohesive energy is too high.", "The states at the Fermi level are averaged over about 0.1 eV.", "A label such as Pd1 counts that element's sites, in the structure's order.", "The formation energy is relative to bcc Li, fcc Pd (ferromagnetic in r²SCAN, unlike the real metal; the moments lower that metal by about 10 meV per Pd atom) and rhombohedral Bi.", "Our list of phases has no other structure of this formula, so none was compared."], "values": {"formation_energy_eV_per_atom": -0.257, "energy_above_hull_meV_per_atom": 22, "cohesive_energy_eV_per_atom": 3.81, "band_gap_eV": 0.0, "states_at_fermi_level_per_eV_per_atom": 0.61, "unenhanced_sommerfeld_coefficient_mJ_per_K2_per_mol_of_atoms": 1.43, "density_g_per_cm3": 11.2, "volume_Å3_per_atom": 15.84, "magnetic_order": "none", "formation_energy_with_spin_orbit_eV_per_atom": -0.223, "band_gap_with_spin_orbit_eV": 0.0, "states_at_fermi_level_with_spin_orbit_per_eV_per_atom": 0.65, "dimensions_of_bonding": 3, "is_polar": false, "nearest_neighbours_Å": {"Pd–Pd": 2.73, "Li–Pd": 2.79, "Pd–Bi": 2.8}, "neighbours": {"Li": "12 Pd (8 at 2.79 and 4 at 2.80 Å) [cuboctahedron]", "Pd1": "2 Li at 2.80 Å, 2 Bi at 2.80 Å and 8 Pd at 2.83 Å [cuboctahedron]", "Pd2": "8 Pd (2 at 2.73, 4 at 2.83 and 2 at 2.87 Å), 2 Li at 2.79 Å and 2 Bi at 2.86 Å [cuboctahedron]", "Bi": "12 Pd (4 at 2.80 and 8 at 2.86 Å) [cuboctahedron]"}, "shortest_distances_of_other_pairs_Å": {"Li–Bi": 3.96}, "lowest_mixture_of_other_formulas": [{"formula": "Pd5Bi", "space_group": "C2/m", "share_of_atoms": 0.5, "formation_energy_eV_per_atom": -0.195, "structure_is_from": "Alexandria"}, {"formula": "Li2Pd5Bi", "space_group": "Pbam", "share_of_atoms": 0.333, "formation_energy_eV_per_atom": -0.402, "structure_is_by_analogy": true}, {"formula": "LiPd3", "space_group": "Cmmm", "share_of_atoms": 0.167, "formation_energy_eV_per_atom": -0.288, "structure_is_from": "Alexandria"}], "energy_above_that_mixture_meV_per_atom": 22}, "structure": {"cell": {"a": 5.598, "c": 4.044}, "sites": [["Li", "1a", 0, 0, 0], ["Pd", "2f", 0, 0.5, 0], ["Pd", "4k", 0.2437, 0.2437, 0.5], ["Bi", "1c", 0.5, 0.5, 0]], "relaxed_in": "r²SCAN", "before_relaxation": {"source": "a calculated one from the Alexandria database", "space_group": "P4/mmm", "cell": {"a": 5.659, "c": 4.066}, "sites": [["Li", "1a", 0, 0, 0], ["Pd", "2f", 0, 0.5, 0], ["Pd", "4k", 0.2435, 0.2435, 0.5], ["Bi", "1c", 0.5, 0.5, 0]]}}, "notes_on_the_results": {"notes": ["The relaxed crystal is itself among the listed phases, one from Alexandria.", "No lower state came from starting with parallel spins."]}, "run_times": {"relaxation_and_ground_state": ["The learned potential PET-MAD, first guess at the structure, which DFT may not use (8 atoms): 12 s on 4 vCPUs (AMD EPYC).", "r²SCAN single point, 5 runs (8 atoms): from 8 s (250 k-points, light settings) to 16 s (686 k-points) on 4 vCPUs (Intel Xeon), summing to 63 s.", "r²SCAN relaxation (8 atoms, 300 k-points, 5 steps): 23 s on 4 vCPUs (Intel Xeon).", "r²SCAN single point with band energies (8 atoms, 350 k-points, bands at 176 k-points): 28 s on 4 vCPUs (Intel Xeon).", "r²SCAN single point with density of states (8 atoms, 224 k-points, 1,792-point k-mesh for the density of states): 27 s on 4 vCPUs (Intel Xeon).", "r²SCAN+SOC single point with density of states (8 atoms, 224 k-points, 1,792-point k-mesh for the density of states): 24 s on 16 vCPUs (Intel Xeon).", "Together these used 17 vCPU-minutes."]}}